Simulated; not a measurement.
{"property": "how strain changes a hop's barrier", "host": "bcc Nb", "formula": "Nb", "defect": "Ga on a site of Nb paired with a vacancy of Nb", "symbol": "Ga_Nb–v_Nb", "method": "Plane-wave PAW DFT, in a supercell of 128 sites with 4×4×4 k-points, Methfessel–Paxton smearing of 0.2 eV and the defect's own symmetry, at 0 K and without vibrations, dispersion or spin–orbit coupling. The starts are the lowest form and the highest saddle of the lowest path for long-range travel that a search with elastic bands had found in r²SCAN, without strain and with an older build. That path keeps the vacancy within 4.7 Å of the guest. PBEsol relaxed the atoms to 0.005 eV/Å without strain, and to 0.01 at each strain of the series. The saddle, to twice those forces, came from a minimum-mode search on 2×2×2 k-points that tested its curvature and order once but not its ends, and was mostly followed by relaxations across that mode and our own Newton steps along it. r²SCAN and RPBE each moved the atoms again, without strain. Each method has its own lattice and elastic constants, and its cutoff's middle is 390 eV in PBEsol, 450 eV in r²SCAN and 390 eV in RPBE. Each relaxed cell was searched for lower electronic states of that symmetry. A strained one starts from the unstrained structure and magnetic order, so another form may come lower under strain. Dipoles come from the stress less the perfect supercell's, averaged over the defect's own symmetry.", "known_error": "This kind missed its check against measurements. The main methods missed five measured migration volumes, all small and four of them in metals, by 93% of their mean size on average, and one in its sign. PBEsol came within 15% on average of ten activation volumes of diffusion in Cu, Ag, Au and Al, but those are mostly the vacancy's formation. Five interstitials' anisotropies at rest in bcc metals came within 4% on average, though four were measured only as one range. No compound or saddle's anisotropy was checked. The k-mesh suits the barrier and the migration volume, in which its error mostly cancels, but is coarse for each state's own relaxation volume and dipole. ", "definitions": "Strain and stress are positive in tension. The conventional cell's a lies along x and its b in the plane of x and y, and tensors are listed as xx, yy, zz, yz, xz and xy. The elastic dipole is minus the formation energy's slope in the strain, with the atoms' chemical potentials fixed. The relaxation volume is that energy's slope in the pressure, where 1 Å³ is 6.24 meV/GPa. It's the crystal's change of volume at a fixed number of sites. An atom's listed neighbours are only its nearest, and may leave out bonds that are over about a tenth longer. So these volumes and the series leave out the new site that a vacancy's atom may take elsewhere, which its formation volume and enthalpy would include. The barrier is the saddle's energy over the lowest form's, which needn't lie beside it, and leaves out the defect's formation. The migration dipole is the saddle's less the mean over the lowest form's orientations, and a positive migration volume means that pressure raises the barrier. Under biaxial strain the crystal is a film on the named plane with a free face, and under uniaxial stress a bar along the named direction with free sides, both by linear elasticity. Slopes are for the printed orientation under each equivalent plane or direction. The series takes at each sign the one that lowers the energy most, as if the defect could turn, and does so for the form and the saddle separately, so it gives the easiest copy of this hop, which needn't be enough for long-range travel. The barrier's slopes hold only while a strain splits the lowest form's orientations by less than kT.", "notes": ["PBEsol's C44 for niobium is about half the measured one.", "The test that the saddle is of first order didn't settle."], "host_crystal": {"space_group": "Im-3m", "a_b_c_Å": {"PBEsol": [3.271, 3.271, 3.271], "r²SCAN": [3.303, 3.303, 3.303], "RPBE": [3.329, 3.329, 3.329]}, "volume_per_atom_Å3": {"PBEsol": 17.51, "r²SCAN": 18.02, "RPBE": 18.45}, "bulk_modulus_GPa": {"PBEsol": 182, "r²SCAN": 175, "RPBE": 163}, "elastic_constants_in_PBEsol_GPa": {"C11": 265, "C12": 141, "C44": 15}}, "lowest_form": {"structure_in_PBEsol": {"point_group_within_0.04_Å": "4mm", "in_words": "One Ga has 8 Nb at 2.80 to 2.84 Å and 1 Nb at 3.09 Å, and lies on a site of Nb, which in the perfect crystal has 8 neighbours at a mean 2.83 Å. A site of Nb, which in the perfect crystal has 8 neighbours at a mean 2.83 Å, is empty, with 8 Nb at 2.65 to 2.73 Å from its middle.", "nearest_atoms_Å": ["Ga -1.69 0.00 0.00", "Nb 0.15 1.53 -1.53", "Nb 0.15 1.53 1.53", "Nb 0.15 -1.53 -1.53", "Nb 0.15 -1.53 1.53", "Nb 3.28 1.57 -1.57", "Nb 3.28 1.57 1.57", "Nb 3.28 -1.57 -1.57", "Nb 3.28 -1.57 1.57", "Nb -3.21 -1.66 -1.66", "Nb -3.21 -1.66 1.66", "Nb -3.21 1.66 -1.66", "Nb -3.21 1.66 1.66", "Nb -4.78 0.00 0.00"]}, "Bader_charges_and_volumes_in_PBEsol": "Ga -0.77 e and 17.6 Å³", "elastic_dipole_eV": {"PBEsol": [-10.5, -13.8, -13.8, 0.0, 0.0, 0.0], "r²SCAN": [-10.4, -13.4, -13.4, 0.0, 0.0, 0.0], "RPBE": [-9.4, -12.1, -12.1, 0.0, 0.0, 0.0]}, "relaxation_volume_Å3": {"PBEsol": -11.2, "r²SCAN": -11.3, "RPBE": -11.0}}, "saddle": {"structure_in_PBEsol": {"point_group_within_0.04_Å": "-3m", "in_words": "One Ga lies between the sites, with 6 Nb at 2.77 Å. A site of Nb, which in the perfect crystal has 8 neighbours at a mean 2.83 Å, is empty, with 7 Nb at 2.60 to 2.87 Å from its middle. A second has the same distances.", "nearest_atoms_Å": ["Ga 0.00 0.00 0.00", "Nb -2.32 -2.32 2.32", "Nb 2.32 2.32 -2.32", "Nb -2.36 -2.36 -0.83", "Nb 2.36 -0.83 -2.36", "Nb 2.36 2.36 0.83", "Nb 0.83 -2.36 2.36", "Nb -0.83 2.36 -2.36", "Nb -2.36 0.83 2.36", "Nb 2.52 -0.82 0.82", "Nb -2.52 0.82 -0.82", "Nb -0.82 2.52 0.82", "Nb 0.82 0.82 2.52", "Nb 0.82 -2.52 -0.82", "Nb -0.82 -0.82 -2.52"]}, "Bader_charges_and_volumes_in_PBEsol": "Ga -0.49 e and 19.2 Å³", "elastic_dipole_eV": {"PBEsol": [-10.6, -10.6, -10.6, 1.3, 1.3, -1.3], "r²SCAN": [-10.4, -10.4, -10.4, 1.7, 1.7, -1.7], "RPBE": [-9.1, -9.1, -9.1, 1.3, 1.3, -1.3]}, "relaxation_volume_Å3": {"PBEsol": -9.4, "r²SCAN": -9.6, "RPBE": -8.9}}, "hop": {"largest_moves_between_its_ends": "Ga by (1.6, 1.6, -1.6) Å", "barrier_eV": {"PBEsol": 0.6, "r²SCAN": 0.75, "RPBE": 0.57}, "migration_dipole_eV": {"PBEsol": [2.1, 2.1, 2.1, 1.3, 1.3, -1.3], "r²SCAN": [1.9, 1.9, 1.9, 1.7, 1.7, -1.7], "RPBE": [2.2, 2.2, 2.2, 1.3, 1.3, -1.3]}, "migration_volume_Å3": {"PBEsol": 1.8, "r²SCAN": 1.8, "RPBE": 2.1}, "slopes_of_the_barrier": {"meV_per_%_of_biaxial_strain": {"(1 1 0), (1 0 -1), (0 1 -1)": {"PBEsol": -42, "r²SCAN": -52, "RPBE": -44}, "(1 -1 0), (1 0 1), (0 1 1)": {"PBEsol": 22, "r²SCAN": 34, "RPBE": 22}}, "meV_per_%_of_strain_under_uniaxial_stress": {"[1 0 0], [0 1 0], [0 0 1]": {"PBEsol": -6, "r²SCAN": -6, "RPBE": -6}}}, "classical_rates_with_an_assumed_prefactor_of_1e13_per_s": {"at_400_°C": {"log10_of_hops_per_s": {"PBEsol": 8.5, "r²SCAN": 7.4, "RPBE": 8.8}, "factor_at_1_GPa_of_pressure": {"PBEsol": 0.82, "r²SCAN": 0.83, "RPBE": 0.8}, "range_of_the_methods_in_decades": 1.4}}}, "agreement_of_the_methods": "Each of the defect's volumes and slopes has 3 methods. Of the 5 that aren't close to zero, they agree on every sign, and their range is a median 16% of the largest size.", "series_in_PBEsol": {"hydrostatic_pressure": {"volume_change_%": [-1.5, 0.0, 1.5], "pressure_GPa": [2.82, 0.0, -2.65], "lowest_form": {"mean_distance_from_Ga_to_its_9_nearest_Nb_Å": [2.832, 2.849, 2.868], "mean_distance_from_an_empty_site_of_Nb_to_its_neighbours_Å": [2.672, 2.691, 2.712]}, "saddle": {"mean_distance_from_Ga_to_its_6_nearest_Nb_Å": [2.752, 2.769, 2.786], "mean_distance_from_an_empty_site_of_Nb_to_its_neighbours_less_any_that_has_left_its_site_Å": [2.754, 2.774, 2.794]}, "barrier_eV": [0.628, 0.596, 0.565]}, "biaxial_strain_on_(1 1 0)_unless_another_is_named": {"strain_%": [-2.0, -1.0, 0.0, 1.0, 2.0], "stress_GPa": [-2.98, -1.47, 0.0, 1.09, 1.8], "volume_change_per_unit_strain": 0.49, "lowest_form": {"plane": ["(1 1 0)", "(1 1 0)", null, "(0 1 -1)", "(0 1 -1)"], "mean_distance_from_Ga_to_its_9_nearest_Nb_Å": [2.842, 2.846, 2.849, 2.858, 2.868], "mean_distance_from_an_empty_site_of_Nb_to_its_neighbours_Å": [2.676, 2.683, 2.691, 2.697, 2.703]}, "saddle": {"plane": ["(1 -1 0)", "(1 -1 0)", null, "(1 1 0)", "(1 1 0)"], "mean_distance_from_Ga_to_its_6_nearest_Nb_Å": [2.767, 2.769, 2.769, 2.778, 2.781], "mean_distance_from_an_empty_site_of_Nb_to_its_neighbours_less_any_that_has_left_its_site_Å": [2.764, 2.769, 2.774, 2.782, 2.787]}, "barrier_eV": [0.583, 0.585, 0.596, 0.581, 0.575]}, "uniaxial_stress_along_[1 0 0]_unless_another_is_named": {"strain_%": [-1.0, 0.0, 1.0], "stress_GPa": [-1.64, 0.0, 1.69], "volume_change_per_unit_strain": 0.3, "lowest_form": {"direction": ["[0 1 0]", null, "[1 0 0]"], "mean_distance_from_Ga_to_its_9_nearest_Nb_Å": [2.848, 2.849, 2.857], "mean_distance_from_an_empty_site_of_Nb_to_its_neighbours_Å": [2.687, 2.691, 2.695]}, "saddle": {"mean_distance_from_Ga_to_its_6_nearest_Nb_Å": [2.766, 2.769, 2.773], "mean_distance_from_an_empty_site_of_Nb_to_its_neighbours_less_any_that_has_left_its_site_Å": [2.77, 2.774, 2.778]}, "barrier_eV": [0.612, 0.596, 0.612]}}, "run_times": ["PBEsol relaxation and search for lower states of the perfect supercell, in the DFT code (128 atoms): 72 s on 32 vCPUs (AMD EPYC).", "PBEsol relaxation and search for lower states, in the DFT code (127 atoms): 527 s on 32 vCPUs (Intel Xeon).", "PBEsol relaxations and searches for lower states under strain of the perfect supercell, in the DFT code, 6 runs (128 atoms): 153 to 750 s each on 32 vCPUs (AMD EPYC, AMD EPYC 9755, Intel Xeon).", "PBEsol relaxations and searches for lower states under strain, in the DFT code, 3 runs (127 atoms): 1,087 to 2,187 s each on 32 vCPUs (AMD EPYC, Intel Xeon).", "PBEsol saddle search, in the DFT code (127 atoms): 1,123 s on 32 vCPUs (AMD EPYC).", "PBEsol saddle search and search for lower states, in the DFT code (127 atoms): 262 s on 32 vCPUs (AMD EPYC).", "PBEsol saddle searches and searches for lower states under strain, in the DFT code, 3 runs (127 atoms): 706 to 1,379 s each on 32 vCPUs (AMD EPYC, Intel Xeon).", "r²SCAN relaxation and search for lower states of the perfect supercell, in the DFT code (128 atoms): 108 s on 32 vCPUs (Intel Xeon).", "r²SCAN relaxation and search for lower states, in the DFT code (127 atoms): 617 s on 32 vCPUs (AMD EPYC).", "r²SCAN saddle search and search for lower states, in the DFT code (127 atoms): 705 s on 32 vCPUs (AMD EPYC).", "RPBE relaxation and search for lower states of the perfect supercell, in the DFT code (128 atoms): 79 s on 32 vCPUs (AMD EPYC).", "RPBE relaxation and search for lower states, in the DFT code (127 atoms): 333 s on 32 vCPUs (AMD EPYC).", "RPBE saddle search and search for lower states, in the DFT code (127 atoms): 414 s on 32 vCPUs (Intel Xeon)."]}